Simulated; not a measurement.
{"formula": "TiTaSn", "space_group": "I4/mmm", "property": "magnetic ground state among collinear orders", "method": {"name": "r²SCAN", "program": "dft", "known_error": "On metals with no moment on V to Ni or in an f shell in our tests, it told rightly whether a magnet has a net moment or is an antiferromagnet in 4 of 7, gave moments to 7 of 18 that have no magnetic order, and made weak magnets' moments several times too large. Its competing phases and elements may have used any of our builds. Put on one zero, their energies agreed within 0.13 meV per atom in nine of ten, but about one magnetic run in fifty ended in another state."}, "notes": ["The values leave out spin–orbit coupling."], "values": {"magnetic_order": "none", "kind_of_order_is_decided_in_this_method": true, "net_moment_μB_per_formula_unit": 0.0}, "structure": {"cell": {"a": 3.986, "c": 14.712}, "sites": [["Ti", "4e", 0, 0, 0.1612], ["Ta", "4c", 0, 0.5, 0], ["Sn", "4e", 0, 0, 0.3522]], "relaxed_in": "r²SCAN", "starting_structure": "a calculated one from the Alexandria database"}, "ground_state": {"method": "r²SCAN", "program": "dft", "energy_above_hull_meV_per_atom": 44}, "notes_on_the_results": {"notes": ["No lower state came from starting with parallel or opposed spins."]}}